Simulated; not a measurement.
{"formula": "Ho(OH)3", "space_group": "P6_3/m", "property": "shifts of the vibrations at Γ with pressure", "method": {"name": "harmonic modes at Γ, from force constants by perturbation theory in r²SCAN, in cells with 2% less and more volume, with the shape and atoms relaxed", "program": "Our DFT code, with our own scripts for the modes and their slopes", "known_error": "In our tests on 14 insulators without moments, half of 62 measured slopes, all under 10 cm⁻¹ per GPa, were met within 0.4, and nine in ten within 1.1."}, "notes": ["A Grüneisen parameter is −d ln ν/d ln V, and a slope is that times the frequency over the bulk modulus, both at zero pressure and 0 K.", "In our tests, two codes' Grüneisen parameters differed by up to 0.15 for lines above 170 cm⁻¹, and mostly by up to 0.4 for those from 90 to 150, and none under 90 was compared. For a line near 90 cm⁻¹ that pressure softens fast, they were −5.9 and −4.4.", "Polar modes are taken at their transverse frequencies.", "Our tests of these vibrations against measurement had no crystal with a partly filled 4f shell in the core.", "The remaining notes are on the crystal's structure and ground state.", "Ho is calculated as trivalent, with its 4f electrons held in the core, so their moment and levels are left out. Its PAW file is pslibrary's, regenerated with an added f projector that was set by agreement with VASP.", "The gap in r²SCAN is usually too narrow, but the 4f levels that are left out, above all Pr's and Tb's, can really lie inside a wide gap, and make the real one narrower still."], "caution": "The crystal's structure or ground state is in some doubt; see the notes after the results.", "values": {"highest_mode_slope_cm-1_per_GPa": 2.1, "highest_mode_gruneisen_parameter": 0.05, "least_gruneisen_parameter_of_modes_from_50_cm-1": -10.2, "modes": [{"frequency_cm-1": 116, "symmetry": "Bg", "allowed_in": "neither Raman nor infrared", "gruneisen_parameter": 1.2, "slope_cm-1_per_GPa": 1.6, "kinetic_energy_and_motion": "Ho 98%"}, {"frequency_cm-1": 135, "symmetry": "E2g", "allowed_in": "Raman", "gruneisen_parameter": 1.3, "slope_cm-1_per_GPa": 2.1, "kinetic_energy_and_motion": "Ho 95%"}, {"frequency_cm-1": 149, "symmetry": "Au", "allowed_in": "infrared", "gruneisen_parameter": -10.2, "slope_cm-1_per_GPa": -17.8, "kinetic_energy_and_motion": "O 51%, H 40%; turns OH groups"}, {"frequency_cm-1": 210, "symmetry": "Bu", "allowed_in": "neither Raman nor infrared", "gruneisen_parameter": 0.44, "slope_cm-1_per_GPa": 1.1, "kinetic_energy_and_motion": "O 94%; shifts OH groups"}, {"frequency_cm-1": 246, "symmetry": "E1g", "allowed_in": "Raman", "gruneisen_parameter": -0.03, "slope_cm-1_per_GPa": -0.1, "kinetic_energy_and_motion": "O 90%; shifts OH groups"}, {"frequency_cm-1": 275, "symmetry": "E1u", "allowed_in": "infrared", "gruneisen_parameter": 2.21, "slope_cm-1_per_GPa": 7.1, "kinetic_energy_and_motion": "O 74%, Ho 21%; shifts OH groups"}, {"frequency_cm-1": 295, "symmetry": "E2u", "allowed_in": "neither Raman nor infrared", "gruneisen_parameter": 1.84, "slope_cm-1_per_GPa": 6.3, "kinetic_energy_and_motion": "O 94%; shifts OH groups"}, {"frequency_cm-1": 298, "symmetry": "E2g", "allowed_in": "Raman", "gruneisen_parameter": 1.1, "slope_cm-1_per_GPa": 3.8, "kinetic_energy_and_motion": "O 91%; shifts OH groups"}, {"frequency_cm-1": 299, "symmetry": "Au", "allowed_in": "infrared", "gruneisen_parameter": -1.09, "slope_cm-1_per_GPa": -3.8, "kinetic_energy_and_motion": "H 59%, O 27%"}, {"frequency_cm-1": 328, "symmetry": "Ag", "allowed_in": "Raman", "gruneisen_parameter": 1.47, "slope_cm-1_per_GPa": 5.6, "kinetic_energy_and_motion": "O 95%; shifts OH groups"}, {"frequency_cm-1": 354, "symmetry": "Bg", "allowed_in": "neither Raman nor infrared", "gruneisen_parameter": 1.62, "slope_cm-1_per_GPa": 6.7, "kinetic_energy_and_motion": "O 96%; shifts OH groups"}, {"frequency_cm-1": 366, "symmetry": "E1u", "allowed_in": "infrared", "gruneisen_parameter": 1.07, "slope_cm-1_per_GPa": 4.6, "kinetic_energy_and_motion": "O 87%; shifts OH groups"}, {"frequency_cm-1": 408, "symmetry": "E2g", "allowed_in": "Raman", "gruneisen_parameter": 1.25, "slope_cm-1_per_GPa": 6.0, "kinetic_energy_and_motion": "O 87%; shifts OH groups"}, {"frequency_cm-1": 426, "symmetry": "Ag", "allowed_in": "Raman", "gruneisen_parameter": 0.71, "slope_cm-1_per_GPa": 3.5, "kinetic_energy_and_motion": "O 96%; shifts OH groups"}, {"frequency_cm-1": 482, "symmetry": "E1g", "allowed_in": "Raman", "gruneisen_parameter": -0.82, "slope_cm-1_per_GPa": -4.7, "kinetic_energy_and_motion": "H 90%; turns OH groups"}, {"frequency_cm-1": 485, "symmetry": "Bu", "allowed_in": "neither Raman nor infrared", "gruneisen_parameter": 1.29, "slope_cm-1_per_GPa": 7.4, "kinetic_energy_and_motion": "O 92%; shifts OH groups"}, {"frequency_cm-1": 644, "symmetry": "E2u", "allowed_in": "neither Raman nor infrared", "gruneisen_parameter": 0.06, "slope_cm-1_per_GPa": 0.4, "kinetic_energy_and_motion": "H 94%; turns OH groups"}, {"frequency_cm-1": 710, "symmetry": "Bu", "allowed_in": "neither Raman nor infrared", "gruneisen_parameter": 0.27, "slope_cm-1_per_GPa": 2.2, "kinetic_energy_and_motion": "H 91%; turns OH groups"}, {"frequency_cm-1": 725, "symmetry": "E1u", "allowed_in": "infrared", "gruneisen_parameter": 0.18, "slope_cm-1_per_GPa": 1.6, "kinetic_energy_and_motion": "H 89%; turns OH groups"}, {"frequency_cm-1": 750, "symmetry": "Ag", "allowed_in": "Raman", "gruneisen_parameter": 0.54, "slope_cm-1_per_GPa": 4.8, "kinetic_energy_and_motion": "H 96%; turns OH groups"}, {"frequency_cm-1": 755, "symmetry": "E2g", "allowed_in": "Raman", "gruneisen_parameter": 0.12, "slope_cm-1_per_GPa": 1.0, "kinetic_energy_and_motion": "H 86%; turns OH groups"}, {"frequency_cm-1": 790, "symmetry": "Bg", "allowed_in": "neither Raman nor infrared", "gruneisen_parameter": 0.47, "slope_cm-1_per_GPa": 4.4, "kinetic_energy_and_motion": "H 98%; turns OH groups"}, {"frequency_cm-1": 3787, "symmetry": "Ag", "allowed_in": "Raman", "gruneisen_parameter": 0.05, "slope_cm-1_per_GPa": 2.0, "kinetic_energy_and_motion": "H 94%; stretches O–H"}, {"frequency_cm-1": 3798, "symmetry": "E2g", "allowed_in": "Raman", "gruneisen_parameter": 0.05, "slope_cm-1_per_GPa": 2.4, "kinetic_energy_and_motion": "H 94%; stretches O–H"}, {"frequency_cm-1": 3798, "symmetry": "E1u", "allowed_in": "infrared", "gruneisen_parameter": 0.05, "slope_cm-1_per_GPa": 2.4, "kinetic_energy_and_motion": "H 94%; stretches O–H"}, {"frequency_cm-1": 3799, "symmetry": "Bu", "allowed_in": "neither Raman nor infrared", "gruneisen_parameter": 0.05, "slope_cm-1_per_GPa": 2.1, "kinetic_energy_and_motion": "H 94%; stretches O–H"}], "bulk_modulus_GPa": 85, "percent_change_of_axes_for_1_percent_of_volume": {"a": 0.44, "c": 0.12}}, "structure": {"cell": {"a": 6.231, "c": 3.501}, "sites": [["Ho", "2c", "1/3", "2/3", 0.25], ["O", "6h", 0.396, 0.0842, 0.25], ["H", "6h", 0.2764, 0.1389, 0.25]], "relaxed_in": "r²SCAN", "starting_structure": "a measured one from the Crystallography Open Database"}, "ground_state": {"method": "r²SCAN", "program": "our DFT code", "energy_above_hull_meV_per_atom": 0, "magnetic_order_without_4f_moments": "none"}, "notes_on_the_results": {"notes": ["A separate calculation of its harmonic spectrum, by frozen waves, found no imaginary mode at its own wavevectors.", "The remaining notes are on the crystal's structure and ground state.", "Learned potentials relaxed some other structures of this formula and put them higher, and DFT didn't calculate them, so one may still be lower."]}, "run_times": {"this_property": ["Our DFT code, r²SCAN relaxation in a fixed cell, 5 runs (14 atoms, 396 k-points): from 6 s (3 steps) to 15 s (4 steps) on 16 vCPUs (AMD EPYC), summing to 50 s.", "Our DFT code, r²SCAN DFPT Γ-point phonons with their ground state, 3 runs (14 atoms, 112 k-points): 43 to 75 s each on 16 vCPUs (Intel Xeon), summing to 2.8 min.", "Together these used 58 vCPU-minutes."]}}